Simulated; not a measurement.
{"formula": "C16H24Cu3N2O22", "space_group": "P-1", "property": "relaxed structure and formation energy", "method": {"name": "r²SCAN+rVV10", "program": "dft", "known_error": "On molecular and organic crystals with hydrogen in our tests, none with a Hubbard U, it put 14 formation energies 0.1 eV per atom below their measured enthalpies, and made volumes 5% too small, on average. Its competing phases and elements may have used any of our builds. Put on one zero, their energies agreed within 0.13 meV per atom in nine of ten, but about one magnetic run in fifty ended in another state."}, "notes": ["The hull is built from a list of measured and predicted phases of these elements, in the same method. Most of those were relaxed by a learned potential and then loosely by DFT, which in a few left the potential's cell as it was.", "In our tests the cohesive energies of 22 transition metals missed by 0.4 eV per atom on average, and a compound carries its elements' errors in proportion.", "The formation energy leaves out zero-point energy, which matters with so much hydrogen.", "An organic compound can lie far above the hull and still keep, since its bonds change only over high barriers.", "The groups are judged by their atoms' distances, and leave out bonds to metals.", "A label such as H1 counts that element's sites, in the structure's order.", "The formation energy is relative to N₂ molecules, H₂ molecules, fcc Cu, graphite and O₂ molecules.", "Our list of phases has no other structure of this formula, so none was compared.", "r²SCAN binds monovalent Cu in oxides too weakly against divalent Cu and the metal, by about 0.1 eV for each Cu atom in our test against measurement. So it makes Cu₂O unstable against CuO and Cu, though the real one is stable.", "Without a U, the gap in r²SCAN+rVV10 of a compound with moments on an open d shell can be several times too narrow.", "r²SCAN+rVV10 can choose the wrong magnetic order, or give one to a crystal that really has none."], "caution": "Some of these results are doubtful; see the notes after them.", "structure": {"cell": {"a": 7.262, "b": 7.916, "c": 11.165, "alpha": 74.81, "beta": 82.99, "gamma": 76.18}, "sites": [["N", "2i", 0.4204, 0.4019, 0.4153], ["H", "2i", 0.0877, 0.4787, 0.6429], ["H", "2i", 0.1065, 0.563, 0.7531], ["H", "2i", 0.0671, 0.205, 0.4874], ["H", "2i", 0.0989, 0.2648, 1.0148], ["H", "2i", 0.232, 0.5079, 0.9914], ["H", "2i", 0.2584, 0.0878, 0.3147], ["H", "2i", 0.4055, 0.8166, 0.1238], ["H", "2i", 0.3591, 0.7576, 0.0066], ["H", "2i", 0.3398, 0.3773, 0.107], ["H", "2i", 0.3016, 0.1669, 0.8787], ["H", "2i", 0.4955, 0.8001, 0.364], ["H", "2i", 0.4429, 1.0008, 0.8414], ["Cu", "1a", 0, 0, 0], ["Cu", "2i", 0.1249, 0.634, 0.1819], ["C", "2i", 0.0666, 0.0565, 0.7302], ["C", "2i", 0.1684, 0.0779, 0.5067], ["C", "2i", 0.1867, 0.981, 0.63], ["C", "2i", 0.2757, 0.0125, 0.4104], ["C", "2i", 0.317, 0.8163, 0.6602], ["C", "2i", 0.3407, 0.7133, 0.7947], ["C", "2i", 0.4074, 0.8518, 0.4375], ["C", "2i", 0.4282, 0.7585, 0.561], ["O", "2i", -0.024, 0.2173, 0.7005], ["O", "2i", 0.0129, 0.5407, 0.7028], ["O", "2i", 0.0656, 0.9513, 0.8362], ["O", "2i", 0.0957, 0.2149, 0.945], ["O", "2i", 0.2147, 0.4531, 0.0821], ["O", "2i", 0.302, 0.7846, 0.0857], ["O", "2i", 0.2499, 0.5926, 0.839], ["O", "2i", 0.3119, 0.4382, 0.5029], ["O", "2i", 0.4067, 0.4939, 0.308], ["O", "2i", 0.452, 0.7581, 0.8536], ["O", "2i", 0.4268, 0.1291, 0.8326]], "relaxed_in": "r²SCAN+rVV10", "before_relaxation": {"source": "a measured one from the Crystallography Open Database", "space_group": "P-1", "cell": {"a": 7.219, "b": 8.39, "c": 11.191, "alpha": 74.81, "beta": 84.38, "gamma": 74.77}, "sites": [["N", "2i", 0.424, 0.3992, 0.4138], ["H", "2i", 0.0653, 0.471, 0.6593], ["H", "2i", 0.0824, 0.5575, 0.75], ["H", "2i", 0.0941, 0.1837, 0.4898], ["H", "2i", 0.1923, 0.2808, 0.998], ["H", "2i", 0.2214, 0.5292, 0.997], ["H", "2i", 0.2544, 0.0733, 0.3318], ["H", "2i", 0.279, 0.857, 0.1193], ["H", "2i", 0.2845, 0.7875, 0.0149], ["H", "2i", 0.3244, 0.4255, 0.1022], ["H", "2i", 0.3923, 0.1355, 0.8883], ["H", "2i", 0.4722, 0.8075, 0.3761], ["H", "2i", 0.4865, 0.9886, 0.853], ["Cu", "1a", 0, 0, 0], ["Cu", "2i", 0.105, 0.6489, 0.1773], ["C", "2i", 0.0875, 0.0595, 0.7315], ["C", "2i", 0.1762, 0.0752, 0.5081], ["C", "2i", 0.196, 0.9827, 0.6317], ["C", "2i", 0.2741, 0.0108, 0.4135], ["C", "2i", 0.322, 0.8191, 0.661], ["C", "2i", 0.3448, 0.7178, 0.7949], ["C", "2i", 0.4028, 0.8522, 0.4395], ["C", "2i", 0.4258, 0.7611, 0.5629], ["O", "2i", 0.0077, 0.216, 0.7032], ["O", "2i", 0.0091, 0.5296, 0.7091], ["O", "2i", 0.0863, 0.9604, 0.8374], ["O", "2i", 0.1574, 0.2302, 0.9516], ["O", "2i", 0.2143, 0.484, 0.0746], ["O", "2i", 0.2186, 0.8217, 0.074], ["O", "2i", 0.2455, 0.6116, 0.8344], ["O", "2i", 0.3172, 0.4354, 0.5003], ["O", "2i", 0.4086, 0.4901, 0.3074], ["O", "2i", 0.4636, 0.7455, 0.8569], ["O", "2i", 0.4845, 0.0922, 0.8441]]}}, "values": {"formation_energy_eV_per_atom": -0.675, "energy_above_hull_meV_per_atom": 226, "cohesive_energy_eV_per_atom": 4.62, "band_gap_eV": 1.11, "gap_is_direct": true, "least_direct_gap_eV": 1.11, "density_g_per_cm3": 2.18, "volume_Å3_per_atom": 8.96, "magnetic_order": "ferrimagnetic", "kind_of_order_is_decided_in_this_method": false, "net_moment_μB_per_formula_unit": 1.0, "covalent_groups_of_non_metals_per_formula_unit": {"C8H3NO6": 2, "H2O": 8, "OH": 2}, "dimensions_of_bonding": 1, "is_polar": false, "nearest_neighbours_Å": {"H–O": 0.97, "H–C": 1.08, "N–O": 1.23, "C–O": 1.25, "C–C": 1.38, "Cu–O": 1.91}, "neighbours": {"N": "2 O at 1.23 Å (123° apart) and 1 C at 1.46 Å", "H1 and H4": "1 O at 0.97 Å, facing 1 O at 2.14 to 2.20 Å (O–H···O 145 to 155°)", "H2, H5, H7, H9 and H10": "1 O at 0.99 to 1.02 Å, facing 1 O at 1.55 to 1.66 Å (O–H···O 174 to 177°)", "H3, H6 and H11": "1 C at 1.08 Å", "H8 and H12": "1 O at 0.97 to 0.98 Å, facing 1 O at 1.76 to 1.88 Å (O–H···O 168 to 175°)", "Cu1": "6 O (2 at 1.91, 2 at 1.95 and 2 at 2.55 Å)", "Cu2": "6 O (5 at 1.95 to 2.18 and 1 at 2.49 Å) [CuO₆ octahedron, uneven bonds, angles 81 to 101°]", "C1 and C6": "2 O at 1.25 to 1.27 Å (125 to 127° apart) and 1 C at 1.49 to 1.52 Å", "C2, C4 and C7": "1 H at 1.08 Å and 2 C at 1.38 to 1.39 Å (C–C–C 119 to 121°)", "C3 and C5": "3 C at 1.39 to 1.52 Å", "C8": "2 C at 1.39 and 1.40 Å and 1 N at 1.46 Å", "O1 and O3": "1 C at 1.26 Å and 1 Cu at 1.95 Å (C–O–Cu 125 to 131°)", "O2 and O5": "2 H at 0.97 to 1.01 Å (106° apart) and 1 Cu at 1.98 to 2.00 Å", "O4": "1 H at 0.97 Å and 2 Cu at 1.91 and 2.18 Å (Cu–O–Cu 97°)", "O6": "2 H at 0.98 and 1.02 Å (106° apart) and 2 Cu at 1.99 and 2.55 Å (Cu–O–Cu 84°)", "O7 and O10": "1 C at 1.25 to 1.27 Å", "O8": "1 N at 1.23 Å", "O9": "1 N at 1.23 Å and 1 Cu at 2.49 Å (N–O–Cu 131°)", "O11": "2 H at 0.97 and 1.01 Å (106° apart)"}, "shortest_distances_of_other_pairs_Å": {"Cu–Cu": 3.07}, "lowest_mixture_of_other_formulas": [{"formula": "H2O", "space_group": "R-3", "share_of_atoms": 0.313, "formation_energy_eV_per_atom": -1.067, "structure_is_from": "the Materials Project"}, {"formula": "NH4HCO3", "space_group": "Pccn", "share_of_atoms": 0.298, "formation_energy_eV_per_atom": -0.965, "structure_is_from": "the Materials Project"}, {"formula": "CO2", "space_group": "Pa-3", "share_of_atoms": 0.202, "formation_energy_eV_per_atom": -1.384, "structure_is_from": "the Materials Project"}, {"formula": "C", "share_of_atoms": 0.142}, {"formula": "Cu", "share_of_atoms": 0.045}], "energy_above_that_mixture_meV_per_atom": 226}, "measured": ["The calculation began from the structure of COD 2016912 (Wang et al., Acta Crystallographica C, 2009, doi:10.1107/S0108270108041504)."], "notes_on_the_results": {"notes": ["DFT reaches this structure both by itself and after a learned potential has taken the relaxation's first steps. No distortion of lower symmetry was looked for, except any that an order of spins or orbitals brings, so the crystal may be unstable against one.", "The lowest orders that were compared lie within 1 meV per magnetic atom of each other, so in this method the crystal would order only below about 10 K, if at all, unless other pairs of spins couple more strongly.", "The crystal's relaxation moved far from the starting structure.", "Through its 6 O, Cu1 shares edges with 2 Cu. Through its 6 O, Cu2 shares an edge with 1 Cu. That count leaves out N and C.", "The strongest bonds, judged by their lengths, form chains and separate H₂O groups, and the shortest contact between those is H–O at 1.55 Å. Between atoms other than H it is O–O at 2.57 Å.", "The magnetic order is undecided, since the lowest states are too close to rank with confidence.", "The band gap is direct, at the zone-boundary point k = (0.5, 0.5, 0). Both edges of the gap belong to the minority spin. The valence bands are as high at the zone-boundary point k = (0.5, 0.5, 0.5), to within 0.01 eV. The conduction bands are as low at the zone-boundary point k = (0, 0.5, 0), to within 0.01 eV. Here k is in the reciprocal axes of the conventional cell."]}, "run_times": {"relaxation_and_ground_state": ["The learned potential PET-MAD, first guess at the structure, which DFT may not use (67 atoms): 33 s on 4 vCPUs (Intel Xeon).", "r²SCAN+rVV10 single point, 27 runs: from 11 s (134 atoms, 9 k-points, spin-polarised, light settings) to 51 s (134 atoms, 12 k-points, spin-polarised, light settings) on 16 vCPUs, summing to 12 min.", "r²SCAN+rVV10 relaxation, 7 runs (spin-polarised): from 72 s (67 atoms, 18 k-points, 11 steps) to 4.6 min (134 atoms, 48 k-points, 2 steps) on 16 vCPUs, summing to 19 min.", "r²SCAN+rVV10 single point with band energies, 2 runs (67 atoms, 96 k-points, spin-polarised): 2.5 min (bands at 45 k-points) and 5.7 min (bands at 97 k-points) on 16 vCPUs (Intel Xeon).", "Together these used 10 vCPU-hours."]}}